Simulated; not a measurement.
{"formula": "InGaO3", "space_group": "P6_3/mmc", "property": "point defect", "of": {"defect": "Pm on In's site"}, "method": {"name": "r²SCAN supercell at one k-point, searched from several starting structures in PBEsol, relaxed in VASP, given its energies by single points in our DFT code, corrected for its size, and set against HSE06's band edges, with VASP's changes of energy in a larger supercell of 190 atoms, with the 4f electrons of Pm held in the core, as many as Pm³⁺ has", "program": "VASP 6.6.1 for the supercells' structures, with our DFT code for their energies, our DFT code for the band edges and the permittivity, and pydefect 0.10.1 for the correction", "known_error": "This sort of defect wasn't checked systematically, but donors' levels deeper than 0.1 eV were 0.4 eV from measured ones on average, and anion vacancies' 0.6 eV; any level at which the 4f shell of Pm gains or loses an electron is missing, and so is any charge that needs one; formation energies were 0.5 eV off for Schottky and Frenkel pairs, nearly all in halides, and a like calculation of neutral oxygen vacancies was 0.8 eV off; those tests had no larger supercell. All those tests but the oxygen vacancies' had VASP's energies for the supercells, and not our DFT code's. The cells weren't relaxed again in our DFT code, which would usually change the energies only slightly."}, "notes": ["Charges from +2 to −2 were calculated, in a supercell of 90 atoms whose images lie 10.0 Å apart. There, at one mean-value k-point, away from Γ, VASP relaxed 21 defect structures with PBEsol, and then, with r²SCAN, the best at each charge that the defect held. A relaxation stops, often at its first step in the second functional, once it is predicted to gain under 4 meV more in the first or 8 meV in the second, and that gain is counted. One that runs out of steps may have up to 50 meV left. The size correction (after Kumagai and Oba) uses a static permittivity of 9.6 to 16.1 by axis.", "The 4f electrons of Pm are held in the core, so any band edge, level or trapping that they would bring is left out.", "O₂ is taken as no richer than at 1000 K and 1 bar, and all else is at 0 K.", "An electron that might trap itself beside it wasn't sought. Only the nearest neighbours are listed, so longer bonds may be left out. HSE06 often makes so wide a gap too narrow, by a few tenths of an eV or, in the widest, by over 2 eV, so levels may lie further from one edge or both than is given, and one just inside the true gap may be missed. The edges' error also passes into the formation energies of charged states, and of those with a shallow or localised carrier.", "The remaining notes are on the crystal's structure and ground state.", "The gap of an oxide of Zn, Cd, In or tetravalent Sn in r²SCAN is often half the real one."], "caution": "Some of these results are doubtful; see the notes after them.", "values": {"host_band_gap_eV": 3.28, "stable_charges": [0], "transition_levels": [], "formation_energy_with_fermi_level_at_valence_band_top_eV": {"0": 1.15}, "formation_energy_with_fermi_level_in_mid_gap_eV": 1.15, "growth_for_these_energies": {"favours_the_defect": "most", "chemical_potentials_from_elements_at_0_K_eV": {"Pm": -5.1, "In": 0.0}, "in_equilibrium_with": ["solid In₂O₃ from the Materials Project", "solid Pm₃Ga₅O₁₂ from OQMD"]}}, "structure": {"cell": {"a": 3.321, "c": 12.045}, "sites": [["In", "2a", 0, 0, 0], ["Ga", "2c", "1/3", "2/3", 0.25], ["O", "2b", 0, 0, 0.25], ["O", "4f", "1/3", "2/3", 0.0875]], "relaxed_in": "r²SCAN", "starting_structure": "a measured one from the Crystallography Open Database"}, "ground_state": {"method": "r²SCAN", "program": "our DFT code", "energy_above_hull_meV_per_atom": 0, "magnetic_order": "none"}, "notes_on_the_results": {"notes": ["Aligned by the mean electrostatic potential, HSE06's valence-band top lies 0.80 eV below r²SCAN's, and its conduction-band bottom 0.25 eV above r²SCAN's, whose gap is 2.22 eV with the supercell's settings. Unless it is said below, a deep level stays put while those edges move, so its depth changes by that edge's shift.", "The formation energies and levels are from single points in our DFT code with r²SCAN, at the same k-point, on the structures that VASP relaxed: the perfect cell's and the defect's at charges of +2 and 0, and also as the trapped hole distorts it. The elements' energies are our DFT code's too, as the chemical potentials are. The structures, the spins, the orbitals that decide which states count, the changes in the larger supercell and the relaxation that follows a capture are VASP's. So are r²SCAN's own gap and band edges above, and the energy by which the perfect crystal traps a carrier, which therefore compares only roughly with the energies here. Our DFT code holds the 4f electrons of Pm in the core too, with an f projector that was set by agreement with VASP.", "With r²SCAN, VASP also relaxed the states that are stable or nearly so in a larger supercell, of 190 atoms whose images lie 13.8 Å apart, and corrected them likewise. That changed their energies by −0.01 eV at +1 with the hole trapped and −0.01 eV at 0. The results include those changes, while the structures, the relaxation that follows a capture and any other state's energy are the first cell's. Counting from the valence-band top, the first cell alone gave (+1/0) at 0.67 eV. Not all of that is settled.", "At a charge of 0, it has 7 O at 2.31 to 2.55 Å, where In had 6 O at 2.19 Å. At a charge of +1 the defect has the localised hole. 71% of its orbital is on one O. The O's 3 bonds to Ga, of 1.91 Å, lengthen by 0.09 Å.", "The following capture's numbers are only for information, and aren't settled, since the energy of one of its two charges isn't. At a charge of +1 the defect can capture an electron from the conduction-band bottom, which frees 2.60 eV. The atoms then move, by 2.3 amu^½ Å in mass-weighted distance, and give 0.93 eV to phonons, so the emission peaks at 1.68 eV. Of that relaxation, 0.25 eV is the correction for the cell's size, mostly for the ions' polarisation beyond it. The motion and its forces are only those within the cell. By the forces that set off that motion, the phonons' mean energy is 56 meV, and so the Huang–Rhys factor is 17. That makes the band 0.54 eV wide at half its height in the cold, and 0.60 eV at 300 K. The two states' parabolas cross 0.76 eV up, which is the classical barrier to capture without light. Any error in HSE06's gap passes into these energies.", "A hole traps itself beside it by 0.68 eV, and in the perfect crystal by 0.58 eV, both by VASP, so the defect hardly binds it, and the energy and levels at a charge of +1 aren't counted.", "These numbers aren't settled, and are only for information. With the Fermi level at the valence-band top, the formation energy came out at 1.47 eV at a charge of +2 and 0.47 eV at +1. A localised carrier's energy is from an orbital of the distorted cell without it, and moves with its band edge from r²SCAN to HSE06. Counted from the valence-band top, the runs put the level (+1/0) at 0.67 eV."]}, "run_times": {"this_property": ["Our DFT code, r²SCAN single point, 2 runs: 6 s (10 atoms, 98 k-points) and 7 s (90 atoms, 1 k-point) on 4 vCPUs (Intel Xeon).", "Our DFT code, r²SCAN single point, 3 runs (90 atoms, 1 k-point): from 17 s to 21 s (charged cell) on 16 vCPUs (Intel Xeon), summing to 58 s.", "Our DFT code, HSE06 single point with band energies (10 atoms, 98 k-points, bands at 5 k-points): 22 s on 16 vCPUs (AMD EPYC).", "Our DFT code, r²SCAN single point with band energies, 2 runs (10 atoms, 243 k-points): 4 s (bands at 4 k-points) and 4 s (bands at 19 k-points) on 4 vCPUs.", "Our DFT code, r²SCAN DFPT Γ-point phonons, permittivity and Born charges with their ground state (10 atoms, 192 k-points, further k-points of its own for the field's response): 4 s on one H100 GPU.", "pydefect, finite-size charge corrections, 27 runs: 2 to 5 s each on 4 vCPUs (AMD EPYC), summing to 80 s.", "Its runs, timed or not, include those on the perfect crystal, and any on an element, but not those behind its hull of competing phases."]}}